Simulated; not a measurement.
{"formula": "SmEuCuS3", "space_group": "Pnma", "property": "effective masses", "method": {"name": "r²SCAN without spin–orbit coupling or phonons, as the bare bands' conductivity masses, averaged over each edge's carriers at 300 K", "program": "Our DFT code and BoltzTraP2 26.3.1", "known_error": "We have no test on magnets or on bands as narrow as its holes', whose masses depend strongly on the functional, and whose real carriers often hop as small polarons."}, "notes": ["A carrier's mass is the harmonic mean over directions.", "The distance to the next band is the least at one k-point, among the states within 0.1 eV of the edge.", "Spin–orbit coupling on its heavy atoms can change the masses markedly.", "Real 4f levels, which are left out, can lie within the gap, and then take the place of a band edge.", "The moments are held in their order, which a real crystal may have lost at 300 K. Another order, even of nearly the same energy, can halve or double a heavy mass.", "Values are capped at 50 mₑ. A heavier mass is only rough, and the interpolation's noise can make it far too light.", "r²SCAN puts europium's filled 4f states too high, so the holes here may be theirs where a real crystal's aren't.", "Coordinates of k are in the reciprocal axes of the conventional cell.", "The remaining notes are on the crystal's structure and ground state.", "Sm is calculated as trivalent, with its 4f electrons held in the core, so their moment and levels are left out. Its PAW file is pslibrary's, regenerated with an added f projector that was set by agreement with VASP.", "r²SCAN can make the volume of a compound of divalent Eu 5% too small. Sm's empty 4f level may really lie below the conduction band, and narrow the gap.", "r²SCAN puts europium's filled 4f states too high, so the real gap may be much wider than r²SCAN's.", "r²SCAN can choose the wrong magnetic order, or give one to a crystal that really has none."], "caution": "Some of these results are doubtful; see the notes after them.", "structure": {"cell": {"a": 10.481, "b": 3.941, "c": 12.754}, "sites": [["Sm", "4c", 0.0206, 0.25, 0.2344], ["Eu", "4c", 0.2889, 0.25, 0.9985], ["Cu", "4c", 0.2295, 0.25, 0.725], ["S", "4c", 0.0491, 0.25, 0.6182], ["S", "4c", 0.263, 0.25, 0.3291], ["S", "4c", 0.3914, 0.25, 0.601]], "relaxed_in": "r²SCAN", "starting_structure": "a calculated one from the Materials Project"}, "values": {"electron_mass_mₑ": 0.93, "electron_masses_by_direction_mₑ": {"along b": 0.52, "along a": 1.5, "along c": 1.6}, "electron_density_of_states_mass_mₑ": 1.2, "effective_density_of_conduction_states_at_300_K_per_cm3": 3.3e+19, "conduction_bottom_at": "Γ", "distance_to_the_next_conduction_band_of_its_spin_eV": 0.17, "hole_mass_mₑ": "over 50", "hole_masses_by_direction_mₑ": {"along b": "over 50", "along c": "over 50", "along a": "over 50"}, "hole_density_of_states_mass_mₑ": "over 50", "valence_top_at": "zone-boundary point k = (0.5, 0, 0)", "distance_to_the_next_valence_band_of_its_spin_eV": 0.0}, "ground_state": {"method": "r²SCAN", "program": "our DFT code", "energy_above_hull_meV_per_atom": 0, "magnetic_order_without_the_4f_moments_of_Sm": "antiferromagnetic", "kind_of_order_is_decided_in_this_method": false}, "notes_on_the_results": {"notes": ["The valence band comes within 0.02 eV of its top at Γ too.", "Holes, whose edge lies at the zone-boundary point k = (0.5, 0, 0): 130 mₑ along b, 270 along c and 490 along a, with a harmonic mean of 220. Their band comes within 0.02 eV of that edge at Γ, where the gap counts as direct. Their density-of-states mass, with all bands and valleys, is 51 mₑ. At the edge's own wavevector, the next band of its spin lies 0.02 eV lower. Among the states within 0.1 eV of the edge, that vertical distance falls to zero.", "The gap of these bands, 0.13 eV, is well under HSE06's, 1.38, so their edges may be other states than the real ones, or have other shapes.", "A check of the slopes at some points suggests that the interpolation makes the holes about 11% too heavy.", "The remaining notes are on the crystal's structure and ground state.", "Learned potentials relaxed some other structures of this formula and put them higher, and DFT didn't calculate them, so one may still be lower.", "The magnetic order is undecided, since the lowest states are too close to rank with confidence."]}, "run_times": {"this_property": ["Our DFT code, r²SCAN single point with band energies, 6 runs (24 atoms, 84 k-points, spin-polarised): from 62 s (bands at 28 k-points) to 4.9 min (bands at 320 k-points) on 16 vCPUs (AMD EPYC), summing to 16 min.", "BoltzTraP2, band interpolation and Boltzmann transport (24 atoms, 32 bands, 315 irreducible k-points): 13 s on 4 vCPUs (AMD EPYC).", "Together these used 4.3 vCPU-hours."]}}